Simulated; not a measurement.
{"formula": "Rb2PtI4", "space_group": "I4/mmm", "property": "band gap", "method": {"name": "HSE06, without phonons or spin–orbit coupling, but for the values that name the coupling", "program": "dft", "known_error": "In our tests on nine compounds of Pd, Pt or Ir without moments, none an oxide, fluoride or chloride, HSE06 missed the measured gap by 0.3 eV on average, either way."}, "notes": ["The change that spin–orbit coupling makes to the gap is from HSE06 made self-consistent with it.", "Coordinates of k are in the reciprocal axes of the conventional cell."], "values": {"band_gap_eV": 2.39, "gap_type": "indirect", "valence_top_at": "Γ", "conduction_bottom_at": "zone-boundary point k = (0.5, 0.5, 0.5)", "least_direct_gap_eV": 2.5, "least_direct_gap_at": "zone-boundary point k = (0.5, 0.5, 0)", "band_gap_with_spin_orbit_eV": 2.28, "gap_type_with_spin_orbit": "indirect, but nearly direct", "least_direct_gap_with_spin_orbit_eV": 2.3}, "structure": {"cell": {"a": 8.027, "c": 9.54}, "sites": [["Rb", "4d", 0, 0.5, 0.25], ["Pt", "2a", 0, 0, 0], ["I", "8h", 0.2316, 0.2316, 0]], "relaxed_in": "r²SCAN+rVV10", "starting_structure": "a calculated one from the Alexandria database"}, "ground_state": {"method": "r²SCAN+rVV10", "program": "dft", "energy_above_hull_meV_per_atom": 46, "band_gap_eV": 1.6, "band_gap_with_spin_orbit_eV": 1.38, "magnetic_order": "none"}, "run_times": {"this_property": ["HSE06 single point with band energies, 2 runs (7 atoms): 4 s (16 k-points, bands at 1 k-point) and 27 s (3×3×3 k-mesh, bands at 5 k-points) on 16 vCPUs.", "HSE06+SOC single point with band energies (7 atoms, 16 k-points, bands at 1 k-point): 67 s on 16 vCPUs (Intel Xeon).", "Together these used 26 vCPU-minutes."]}}